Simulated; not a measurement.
{"material": "amorphous SiO₂/largely crystalline HfO₂ with an oxide layer of 50% Ca and 50% Dy", "family": "dipole layers between amorphous silica and largely crystalline hafnia", "design": {"dopant": "Ca", "codopant": "Dy", "share": 50}, "added_cations_1e14_per_cm2": {"Ca": 3.63, "Dy": 3.63}, "method": "Learned potentials made this structure. NEP89 quenched the two films, and PET-MAD relaxed them, and then, with every mass set to 25 u, melted the middle of the stack at 5000 K, held it at 3200 K for 4.5 ps, cooled it to 1400 K in 9 ps and then to 100 K, and relaxed it. r²SCAN in our DFT code at 500 eV (PAW, Γ point, dipole correction) then relaxed it for up to 12 steps, towards 0.12 eV/Å. Atoms tagged 0 stayed where the potentials put them, and those tagged 2 moved as one body. The undoped stacks' and crystalline oxides' values were calculated beforehand in our DFT code, with the same PAW files. A threshold shift is the vacuum step of a blank, which is the same stack with a layer of HfO₂, less this stack's. The learned potential is poor for open 4f shells, so it melted Y in place of Dy, and only the DFT relaxation tells the two apart. There Dy is trivalent, with its 4f electrons held in the core, so their levels are left out of the gap.", "check_against_measurements": "This method missed its check: for six elements, differences between mean shifts were 0.32 V off, where 0.25 was allowed and predicting no change gives 0.44. That supports a large change's direction, and not its size. The other quantities are unchecked. No measured shift was compared for Ca. Measured with Dy alone, in other stacks: about −0.25 V from a 1 nm cap, of which an unknown share reached the interface (Van Elshocht et al., Journal of Vacuum Science and Technology B 27, 209, 2009).", "limits": "There is no silicon channel, gate metal or fixed charge, and the layer was put at the interface by hand. The potentials have no explicit long-range electrostatics. PET-MAD's energies favour large dipoles more than r²SCAN's do, so it probably exaggerates differences between layers. The slab's free faces can set its gap. The melt's height is fixed by an assumed volume for each oxide, which the added thickness mostly repeats.", "note": "This is one small glass. Its step scatters from glass to glass by 0.6 to 1.2 V, depending on the layer, so only the mean of many is a prediction. A state's shares are as our DFT code divides it among the atoms, and another division would give other shares.", "caution": "Some of these results are doubtful; see the notes after them.", "zero_of_the_shifts": "The blank only adds HfO₂ to HfO₂, which should shift nothing, yet its vacuum step lies 0.26 ± 0.05 V from that of the stack with no layer, for an unknown cause. So the zero of these shifts is unsure by about that much, and those from the blank were mostly more negative than the measured ones.", "threshold_shift_of_all_cells_V": {"mean": -0.68, "standard_error": 0.082, "cells": 128, "mean_from_the_stack_with_no_layer": -0.415}, "r2SCAN": {"vacuum_step_hafnia_less_silica_eV": -1.695, "slab_gap_eV": 4.163, "highest_filled_state_shares": {"O": 0.94, "Si": 0.0, "Hf": 0.01, "Ca": 0.02, "Dy": 0.03}, "lowest_empty_state_shares": {"O": 0.4, "Si": 0.0, "Hf": 0.6, "Ca": 0.0, "Dy": 0.0}, "threshold_shift_V": -0.001, "largest_force_left_eV_per_angstrom": 0.075, "dopants": {"Ca": {"effective_coordination_number": 4.08, "oxygen_bond_angstrom": 2.291, "share_of_its_oxygens_on_Si": 0.71, "share_of_its_oxygens_on_Hf": 0.29}, "Dy": {"effective_coordination_number": 5.06, "oxygen_bond_angstrom": 2.253, "share_of_its_oxygens_on_Si": 0.56, "share_of_its_oxygens_on_Hf": 0.44}}, "Si_O_Si_bridges": 42, "oxygens_on_one_Si": 12, "O_O_bonds": 0}, "structure_from_the_learned_potentials": {"cell_angstrom": [10.5, 10.5, 29.0], "elements": "O O O O O Si Si O O O O O O O Si O O Si O O O Si Si Si Si O O Si O O O Si O Si O O O O O O O Si O O O Si O Si O O Si Si O O Si O Si O O Si Si O O O Si O Si O O Si O Si O O O O Hf Hf O Hf Hf O O O O O O O O Hf O O Hf Hf O Hf O Hf Hf O O O Hf O Hf Hf O Hf O Hf O O O O Hf O Hf Hf O Hf O Hf O Hf O O O O O O O O O O O O O O O Hf Hf Hf O O O O O O O Ca O Ca Dy O Dy Ca Dy Ca O Dy O O", "tags": "000100001100000111100001011101001111100100100110101111101101001110011110211212212211111222212122211111211222112122121222111211122212112221212112111111111111111111", "positions_angstrom": [[8.595, 2.858, 5.345], [7.49, 2.323, 7.655], [4.572, 2.184, 7.939], [6.059, 5.179, 14.277], [8.938, 7.068, 8.596], [7.246, 3.088, 6.246], [4.482, 1.883, 6.35], [7.182, 4.684, 6.528], [9.685, 0.625, 12.656], [4.958, 0.058, 9.518], [0.291, 10.341, 8.009], [3.583, 8.041, 5.893], [9.866, 8.601, 6.303], [5.073, 6.066, 6.457], [10.054, 2.414, 5.947], [10.384, 4.79, 11.627], [4.517, 6.25, 12.414], [4.878, 1.728, 9.481], [3.512, 2.026, 10.364], [5.875, 2.416, 5.666], [7.478, 7.368, 6.494], [3.532, 6.531, 6.497], [8.811, 2.454, 8.577], [6.264, 6.742, 14.81], [6.568, 6.095, 7.031], [9.076, 3.729, 9.478], [2.567, 10.081, 10.592], [4.784, 10.488, 13.488], [2.935, 6.519, 8.017], [3.435, 4.858, 9.976], [10.207, 0.818, 5.609], [3.209, 9.513, 6.48], [3.243, 4.654, 14.283], [9.623, 9.579, 12.083], [1.54, 6.786, 12.113], [1.237, 1.781, 11.582], [8.901, 1.13, 9.509], [2.65, 5.409, 5.683], [6.499, 6.269, 8.652], [6.134, 2.326, 10.241], [4.184, 0.282, 6.105], [2.167, 3.931, 6.224], [0.998, 5.922, 9.607], [8.343, 9.506, 8.122], [10.048, 2.59, 7.557], [8.202, 6.753, 10.069], [6.024, 0.956, 13.723], [9.527, 10.202, 9.019], [9.006, 2.84, 11.92], [0.786, 3.398, 5.521], [4.44, 5.557, 13.849], [2.683, 1.063, 11.326], [9.976, 9.595, 10.47], [4.108, 8.056, 10.201], [0.464, 6.25, 11.116], [2.064, 4.099, 7.858], [3.746, 9.471, 9.554], [3.479, 0.635, 12.702], [1.741, 9.798, 5.885], [10.413, 2.059, 12.492], [8.673, 8.107, 7.327], [3.147, 9.31, 8.083], [9.541, 7.09, 10.989], [6.948, 7.606, 10.872], [6.772, 8.45, 12.271], [3.262, 2.797, 5.819], [2.335, 5.307, 8.929], [7.957, 9.536, 12.148], [5.366, 9.277, 12.408], [9.033, 4.2, 10.998], [1.29, 9.596, 16.055], [0.245, 10.005, 6.419], [3.944, 2.848, 23.589], [2.592, 2.899, 19.778], [10.24, 4.709, 17.952], [1.502, 2.848, 23.649], [8.743, 1.054, 19.42], [2.652, 4.597, 23.224], [9.152, 8.097, 21.635], [0.841, 9.87, 18.001], [0.063, 6.346, 22.125], [9.192, 9.852, 23.585], [4.881, 7.734, 17.739], [5.14, 6.336, 19.955], [7.525, 4.484, 17.827], [7.863, 9.727, 19.479], [4.84, 1.597, 17.802], [9.192, 2.851, 23.587], [6.75, 2.849, 23.642], [2.65, 1.097, 23.222], [6.431, 1.1, 21.824], [10.31, 6.34, 19.984], [7.898, 4.599, 23.216], [3.628, 4.606, 19.486], [1.502, 9.845, 23.648], [0.065, 2.849, 22.119], [9.154, 1.105, 21.631], [1.105, 2.808, 18.343], [3.837, 1.209, 19.439], [7.454, 1.326, 17.9], [5.017, 4.598, 17.986], [10.418, 9.819, 19.923], [2.651, 8.096, 23.225], [8.4, 2.342, 15.496], [1.083, 6.301, 18.23], [5.313, 6.349, 22.115], [6.427, 4.6, 21.825], [7.898, 8.098, 23.217], [2.216, 4.555, 17.921], [6.312, 2.873, 18.399], [3.904, 1.1, 21.637], [7.804, 6.529, 19.309], [6.751, 6.35, 23.64], [3.944, 9.852, 23.594], [9.014, 8.169, 19.57], [3.902, 8.103, 21.638], [3.92, 8.016, 19.528], [7.901, 1.1, 23.214], [1.18, 1.098, 21.833], [0.066, 9.847, 22.118], [7.044, 6.729, 16.199], [8.925, 4.615, 19.47], [10.113, 1.092, 17.808], [5.314, 2.849, 22.116], [0.925, 2.742, 16.339], [2.112, 0.879, 18.439], [10.276, 2.875, 19.896], [1.178, 4.6, 21.838], [1.504, 6.346, 23.655], [3.947, 6.349, 23.591], [10.177, 8.025, 17.852], [6.752, 9.85, 23.643], [4.649, 9.866, 19.935], [2.393, 8.602, 18.355], [9.149, 4.605, 21.632], [3.9, 4.603, 21.635], [9.192, 6.348, 23.596], [9.977, 5.844, 15.025], [1.179, 8.093, 21.836], [10.026, 1.378, 15.586], [5.313, 9.85, 22.119], [6.228, 6.204, 18.095], [7.774, 2.89, 19.853], [6.429, 8.1, 21.826], [5.085, 2.885, 20.029], [0.289, 2.594, 13.941], [2.574, 6.376, 19.634], [1.712, 6.758, 16.294], [9.082, 10.081, 15.56], [8.308, 4.58, 15.668], [10.386, 8.704, 13.147], [7.248, 1.315, 11.807], [3.266, 8.377, 16.225], [4.611, 6.961, 14.889], [10.226, 8.09, 15.249], [3.079, 8.192, 12.225], [1.275, 4.634, 15.208], [6.989, 0.539, 15.844], [4.257, 9.712, 14.781], [5.067, 6.081, 10.288], [7.003, 7.652, 13.684], [7.81, 5.285, 10.846]]}, "structure_after_r2SCAN": {"cell_angstrom": [10.5, 10.5, 29.0], "elements": "O O O O O Si Si O O O O O O O Si O O Si O O O Si Si Si Si O O Si O O O Si O Si O O O O O O O Si O O O Si O Si O O Si Si O O Si O Si O O Si Si O O O Si O Si O O Si O Si O O O O Hf Hf O Hf Hf O O O O O O O O Hf O O Hf Hf O Hf O Hf Hf O O O Hf O Hf Hf O Hf O Hf O O O O Hf O Hf Hf O Hf O Hf O Hf O O O O O O O O O O O O O O O Hf Hf Hf O O O O O O O Ca O Ca Dy O Dy Ca Dy Ca O Dy O O", "tags": "000100001100000111100001011101001111100100100110101111101101001110011110211212212211111222212122211111211222112122121222111211122212112221212112111111111111111111", "positions_angstrom": [[8.595, 2.858, 5.345], [7.49, 2.323, 7.655], [4.572, 2.184, 7.939], [6.084, 5.296, 14.242], [8.938, 7.068, 8.596], [7.246, 3.088, 6.246], [4.482, 1.883, 6.35], [7.182, 4.684, 6.528], [9.727, 0.7, 12.656], [4.975, 0.074, 9.511], [0.291, 10.341, 8.009], [3.583, 8.041, 5.893], [9.866, 8.601, 6.303], [5.073, 6.066, 6.457], [10.054, 2.414, 5.947], [10.38, 4.81, 11.567], [4.534, 6.309, 12.373], [4.889, 1.742, 9.468], [3.511, 2.054, 10.31], [5.875, 2.416, 5.666], [7.478, 7.368, 6.494], [3.532, 6.531, 6.497], [8.811, 2.454, 8.577], [6.25, 6.889, 14.72], [6.568, 6.095, 7.031], [9.024, 3.766, 9.439], [2.579, 10.105, 10.57], [4.766, 10.603, 13.398], [2.935, 6.519, 8.017], [3.421, 4.858, 9.984], [10.207, 0.818, 5.609], [3.209, 9.513, 6.48], [3.28, 4.71, 14.259], [9.64, 9.659, 12.065], [1.534, 6.803, 12.098], [1.205, 1.816, 11.449], [8.905, 1.136, 9.511], [2.65, 5.409, 5.683], [6.499, 6.269, 8.652], [6.133, 2.372, 10.215], [4.184, 0.282, 6.105], [2.167, 3.931, 6.224], [1.0, 5.954, 9.583], [8.343, 9.506, 8.122], [10.048, 2.59, 7.557], [8.19, 6.787, 10.06], [5.99, 1.088, 13.641], [9.527, 10.202, 9.019], [8.988, 2.881, 11.862], [0.786, 3.398, 5.521], [4.455, 5.624, 13.811], [2.662, 1.108, 11.26], [10.006, 9.623, 10.463], [4.115, 8.078, 10.189], [0.46, 6.28, 11.088], [2.064, 4.099, 7.858], [3.76, 9.495, 9.543], [3.434, 0.735, 12.662], [1.741, 9.798, 5.885], [10.424, 2.142, 12.395], [8.673, 8.107, 7.327], [3.147, 9.31, 8.083], [9.536, 7.115, 10.973], [6.956, 7.693, 10.805], [6.764, 8.572, 12.173], [3.262, 2.797, 5.819], [2.335, 5.307, 8.929], [7.974, 9.636, 12.093], [5.37, 9.416, 12.301], [9.012, 4.245, 10.954], [1.275, 9.757, 15.911], [0.245, 10.005, 6.419], [3.913, 3.035, 23.408], [2.576, 3.077, 19.597], [10.229, 4.872, 17.788], [1.471, 3.034, 23.468], [8.72, 1.234, 19.245], [2.621, 4.784, 23.043], [9.121, 8.283, 21.454], [0.818, 10.043, 17.841], [0.032, 6.533, 21.944], [9.162, 10.039, 23.404], [4.854, 7.909, 17.578], [5.119, 6.515, 19.782], [7.509, 4.669, 17.654], [7.84, 9.904, 19.298], [4.825, 1.771, 17.628], [9.161, 3.038, 23.407], [6.72, 3.036, 23.461], [2.62, 1.284, 23.042], [6.401, 1.286, 21.643], [10.293, 6.522, 19.808], [7.867, 4.785, 23.035], [3.609, 4.78, 19.3], [1.471, 10.032, 23.467], [0.034, 3.035, 21.938], [9.123, 1.292, 21.45], [1.09, 2.965, 18.182], [3.826, 1.387, 19.258], [7.451, 1.517, 17.73], [4.997, 4.788, 17.803], [10.388, 9.991, 19.752], [2.62, 8.282, 23.044], [8.424, 2.441, 15.291], [1.062, 6.47, 18.079], [5.282, 6.536, 21.934], [6.396, 4.786, 21.644], [7.867, 8.285, 23.036], [2.197, 4.726, 17.733], [6.295, 3.055, 18.219], [3.873, 1.286, 21.456], [7.786, 6.704, 19.156], [6.72, 6.536, 23.46], [3.914, 10.038, 23.414], [8.987, 8.35, 19.394], [3.872, 8.29, 21.457], [3.899, 8.197, 19.356], [7.87, 1.286, 23.034], [1.149, 1.285, 21.652], [0.036, 10.033, 21.937], [7.054, 6.947, 16.09], [8.904, 4.791, 19.292], [10.095, 1.255, 17.644], [5.283, 3.035, 21.935], [0.923, 2.864, 16.192], [2.1, 1.033, 18.291], [10.248, 3.047, 19.727], [1.147, 4.786, 21.657], [1.473, 6.533, 23.475], [3.916, 6.536, 23.411], [10.154, 8.185, 17.683], [6.721, 10.036, 23.462], [4.626, 10.045, 19.756], [2.351, 8.752, 18.21], [9.118, 4.792, 21.452], [3.869, 4.79, 21.454], [9.162, 6.535, 23.415], [9.948, 5.945, 14.907], [1.149, 8.28, 21.655], [10.045, 1.475, 15.418], [5.282, 10.037, 21.938], [6.21, 6.382, 17.946], [7.743, 3.078, 19.681], [6.398, 8.287, 21.645], [5.065, 3.069, 19.846], [0.344, 2.726, 13.808], [2.56, 6.541, 19.462], [1.657, 6.921, 16.123], [9.067, 10.19, 15.466], [8.284, 4.684, 15.485], [10.413, 8.771, 13.102], [7.246, 1.383, 11.772], [3.221, 8.512, 16.091], [4.594, 7.057, 14.809], [10.196, 8.174, 15.196], [3.071, 8.223, 12.19], [1.271, 4.755, 15.112], [6.992, 0.653, 15.718], [4.275, 9.792, 14.68], [5.044, 6.106, 10.258], [6.976, 7.766, 13.575], [7.792, 5.332, 10.847]]}, "notes_on_the_results": {"known_limit": "Where our DFT code holds a lanthanide's 4f shell in the core, it uses pslibrary's PAW files with an added f projector. That projector was set by agreement with VASP, so a repeat in VASP isn't wholly independent. "}, "run_times": ["melt and quench of 2 cells with the learned potential PET-MAD, 64 runs (162 atoms): 2,986 to 5,353 s each on 4 vCPUs (AMD EPYC, Intel Xeon).", "r²SCAN relaxation in our DFT code, 128 runs (162 atoms): 137 to 1,012 s each on 16 vCPUs (AMD EPYC, Intel Xeon).", "HSE06 single point in our DFT code, 4 runs (162 atoms): 480 to 729 s each on 16 vCPUs (AMD EPYC)."]}